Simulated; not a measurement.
{"material": "A monolayer of SnTe, of SnS's type, at −1% biaxial strain", "series": ["A monolayer of SnTe: the biaxial strain changes"], "method": "Plane-wave PAW DFT in VASP, with static nuclei and a dipole correction, for a free-standing layer. It's relaxed in r²SCAN+rVV10 at 500 eV and 10×10 k-points, and everything is relaxed again in each of r²SCAN, PBEsol and LDA. In r²SCAN+rVV10 and r²SCAN, in which some of its forms have small gaps, the energies of its path and forms are instead from single points on those structures, with 20×20 k-points. The strain is from each method's own relaxed lattice (positive is tensile), and is held. No larger cell was tried, so an antipolar or other form could lie lower. HSE06 gives single points on the r²SCAN+rVV10 structures, at 500 eV and 10×10 k-points. Levels are generalised Kohn–Sham ones, on the mesh and the lines of symmetry, or for HSE06 on its mesh and at the main method's edges and valleys. Spin–orbit coupling is left out unless it's named, and starts with spin were tried in r²SCAN+rVV10. The layer's type of structure is assumed, and it may never have been made in that form. The polar form is tested by shaking it and relaxing it again without symmetry, in one cell. A reversal is the same in every cell, on the polar form's lattice. Its path is a climbing-image elastic band without symmetry, by way of the lowest of several forms that lie midway between the polarities. Any other of those that lies under that band's top gets a band too, and the lowest top, to within 1%, is the barrier. It's tested for a lower way beside it, by its curvatures or, if it's a midway form, by a shake. HSE06's barrier is only the highest of its energies at the summits and wells of r²SCAN+rVV10's path, and not its own saddle's. Real layers switch by nuclei and moving walls, so the barrier gives no coercive field or Curie temperature. The FFT grids are set by hand, so that compared runs share them, and VASP warns wherever one is under its accurate size.", "definitions": "The layer has two puckered planes, in a rectangular cell of 4 atoms. Its polar shift is the metals' along x (armchair), against the chalcogens that they face across the layer. The polarisation is the dipole per area, from Berry phases on the straight way from no shift, and the effective charge is a metal's share of that dipole over the shift. The barrier is the top of the path over the polar form, with that form's lattice held.", "known_errors": ["Against measurements, r²SCAN+rVV10's mean absolute error, as a share of their mean, is 0.4% for lattice constants (16 values; 8% in changes between like cases, with 15 of 16 the right way; mark met); 21% for polar displacements in the types of NbOI₂ and CuInP₂S₆ (8 values, mostly too low; 33% in changes between like cases, with 5 of 5 the right way; mark missed); 5% for the metals' pairing in NbOI₂'s type (3 values, mostly too high; 16% in changes between like cases, with 3 of 3 the right way; mark met); and it's right on whether one cell is polar, antipolar or centred for 17 of 17 compounds (mark met). The marks are our own, and were set beforehand. Nearly all those measurements are of bulk crystals, and some at room temperature. They don't include the lattices of SnS, SnSe, GeS or GeSe, on which the methods differ far more.", "Polarisations and barriers weren't checked against measurements. In an early sample of these monolayers, r²SCAN+rVV10's barriers differ from the RPA's by 4.6% (4 cases, mostly above, and 8% at worst). A barrier depends steeply on the lattice. Repeats with other shakes and four times the search found no lower form, and moved the relaxed barriers by up to 0.2 meV a cell in SnS, GeSe and In₂Se₃, and 2.5 meV (0.9%) in CuInP₂S₆.", "In an early sample, Quantum ESPRESSO differs from VASP by 0.1% (2 cases, mostly below, and 0.8% at worst) in the polarisation, and 3.0% (2 cases, and 47% at worst) in the barrier. Each such percentage is the sum of the differences' sizes over the sum of the values'. A later case can differ by more than the sample's worst.", "Band edges and gaps weren't checked against measurements. These methods' gaps, HSE06's included, are usually under a free layer's quasiparticle gap."], "doubts": ["Some of these results are doubtful; see the notes after them."], "verdict": {"r²SCAN+rVV10": "The polar form is a local minimum.", "r²SCAN": "The polar form is a local minimum.", "PBEsol": "It has no polar well of 0.1 meV a cell or more.", "LDA": "It has no polar well of 0.1 meV a cell or more.", "methods_agree_on_whether_it_has_a_stable_polar_form": "no"}, "form_relaxed_from_a_polar_start": {"r²SCAN+rVV10": {"lattice_A": [4.559, 4.456], "thickness_A": 3.08, "polar_shift_A": 0.168}, "r²SCAN": {"lattice_A": [4.643, 4.46], "thickness_A": 3.04, "polar_shift_A": 0.242}, "PBEsol": {"lattice_A": [4.428, 4.428], "thickness_A": 3.18, "polar_shift_A": 0.0}, "LDA": {"lattice_A": [4.392, 4.392], "thickness_A": 3.15, "polar_shift_A": 0.0}, "r²SCAN+rVV10_bonds_A": ["Sn: 1 Te at 2.90, 2 Te at 3.08, 2 Te at 3.31"], "tension_along_x_and_y_N_per_m": {"r²SCAN+rVV10": [-0.45, -0.65], "r²SCAN": [-0.36, -0.6], "PBEsol": [-0.8, -0.8], "LDA": [-0.86, -0.86]}, "polarisation_pC_per_m": {"r²SCAN+rVV10": 187.0, "r²SCAN": 247.0}, "effective_charge_e": {"r²SCAN+rVV10": 7.1, "r²SCAN": 6.6}, "gap_eV": {"r²SCAN+rVV10": 0.739, "r²SCAN": 0.843, "PBEsol": 0.48, "PBEsol with spin–orbit coupling": 0.362, "LDA": 0.436}, "valence_and_conduction_edges_against_the_vacuum_above_eV": {"r²SCAN+rVV10": [-4.046, -3.307], "r²SCAN": [-4.131, -3.288], "PBEsol": [-3.853, -3.373], "PBEsol with spin–orbit coupling": [-3.821, -3.459], "LDA": [-3.962, -3.526]}, "their_places": {"r²SCAN+rVV10": ["0.80 of the way from Γ to X", "0.83 of the way from Γ to Y"], "PBEsol with spin–orbit coupling": ["0.80 of the way from Γ to Y", "0.80 of the way from Γ to X"]}}, "other_forms'_energies_on_that_lattice_meV_per_cell": {"with no polar shift": {"r²SCAN+rVV10": 5.14, "r²SCAN": 21.3, "PBEsol": 0.0, "LDA": 0.0}, "with the shift turned along y": {"r²SCAN+rVV10": 4.94, "r²SCAN": 19.41}, "with the cell's two metals shifted opposite ways": {"r²SCAN+rVV10": "relaxes to no shift", "r²SCAN": "relaxes to no shift", "PBEsol": "relaxes to no shift", "LDA": "relaxes to no shift"}, "relaxed from a start with the two planes slid opposite ways, and the metals close together between the chalcogens": {"r²SCAN+rVV10": 145.09, "r²SCAN": 125.14, "PBEsol": 235.42, "LDA": 238.84}}, "reversal_with_the_lattice_held": {"methods_agree_that_the_top_is_above_the_polar_form": "yes", "route": {"r²SCAN+rVV10": "By the form with the shift turned along y, which is its top to within 0.5 meV.", "r²SCAN": "By the form with the shift turned along y, which is its top to within 0.5 meV."}, "r²SCAN+rVV10_path": {"note": "The second half is the first one's image.", "distance_over_all_atoms_A": [0.0, 0.04, 0.08, 0.12, 0.16, 0.2], "energy_meV_per_cell": [0.0, 0.6, 2.3, 3.7, 4.7, 4.9], "polar_shift_A": [0.17, 0.13, 0.1, 0.07, 0.03, 0.0], "bonds_at_the_top_A": ["Sn: 1 Te at 2.90, 2 Te at 3.13, 2 Te at 3.26"], "largest_force_left_at_the_top_eV_per_A": 0.001}}, "r²SCAN+rVV10_structure_relaxed_from_a_polar_start": {"cell_A": [[4.559, 0.0, 0.0], [0.0, 4.4555, 0.0], [0.0, 0.0, 18.0]], "fractional_positions": {"Sn": "0.0608 0.0000 0.5752; 0.5608 0.5000 0.4248", "Te": "0.5240 0.5000 0.5857; 0.0240 0.0000 0.4143"}}, "notes_on_the_results": {"doubts": ["HSE06's energy with no polar shift isn't given, since at its coarser settings r²SCAN+rVV10's is 6.19 meV, in place of 5.14."]}, "run_times": ["r²SCAN+rVV10 relaxation in VASP (4 atoms): 463 s on 32 vCPUs (AMD EPYC).", "r²SCAN+rVV10 relaxation in VASP, 8 runs (4 atoms): 268 to 1,107 s each on 16 vCPUs (AMD EPYC, Intel Xeon).", "r²SCAN+rVV10 single point and bands in VASP (4 atoms): 255 s on 32 vCPUs (AMD EPYC).", "r²SCAN+rVV10 elastic band in VASP (4 atoms): 1,633 s on 32 vCPUs (AMD EPYC).", "r²SCAN+rVV10 Berry phases in VASP (4 atoms): 520 s on 32 vCPUs (AMD EPYC).", "r²SCAN+rVV10 single points in VASP, 10 runs (4 atoms): 109 to 266 s each on 32 vCPUs (AMD EPYC, Intel Xeon).", "r²SCAN relaxation in VASP, 8 runs (4 atoms): 363 to 992 s each on 16 vCPUs (AMD EPYC).", "r²SCAN single point and bands in VASP (4 atoms): 256 s on 32 vCPUs (Intel Xeon).", "r²SCAN elastic band in VASP (4 atoms): 1,678 s on 32 vCPUs (Intel Xeon).", "r²SCAN Berry phases in VASP (4 atoms): 425 s on 32 vCPUs (AMD EPYC).", "r²SCAN single points in VASP, 10 runs (4 atoms): 102 to 523 s each on 32 vCPUs (AMD EPYC, Intel Xeon).", "PBEsol relaxation in VASP, 5 runs (4 atoms): 64 to 462 s each on 8 vCPUs (AMD EPYC, Intel Xeon).", "PBEsol single point and bands in VASP (4 atoms): 82 s on 16 vCPUs (Intel Xeon).", "PBEsol single point and bands with spin–orbit coupling in VASP (4 atoms): 322 s on 32 vCPUs (AMD EPYC).", "PBEsol relaxation in VASP (4 atoms): 348 s on 16 vCPUs (AMD EPYC).", "LDA relaxation in VASP, 5 runs (4 atoms): 69 to 422 s each on 8 vCPUs (AMD EPYC, Intel Xeon).", "LDA single point and bands in VASP (4 atoms): 100 s on 16 vCPUs (AMD EPYC).", "LDA relaxation in VASP (4 atoms): 337 s on 16 vCPUs (Intel Xeon).", "HSE06 single point in VASP, 3 runs (4 atoms): 1,877 to 4,424 s each on 32 vCPUs (AMD EPYC).", "r²SCAN+rVV10 single points with spin in VASP, 2 runs (4 atoms): 360 to 395 s each on 16 vCPUs (AMD EPYC, Intel Xeon).", "HSE06 Berry phases in VASP (4 atoms): 5,427 s on 16 vCPUs (Intel Xeon)."]}